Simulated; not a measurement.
{"formula": "Y2Bi2O7", "space_group": "Fd-3m", "property": "Bader charges", "method": {"name": "r²SCAN, with Bader's analysis of the density", "program": "our DFT code", "known_error": "In our tests on over 100 crystals, our DFT code's and VASP's mean charges of an element differed by 0.01 e in the median, and by about 0.3 e at most, in perchlorates, where our DFT code's match a calculation with all the electrons."}, "notes": ["Sites are numbered by element in the order of the structure's list, and are given only where an element's atoms differ by 0.05 e or more.", "A Bader charge is not an oxidation state: in a salt it's usually smaller, and in an alloy it also counts how the atoms share the space.", "Our own script averages the atoms' charges, and gives any maximum of the density on a bond between two like atoms of a non-metal or metalloid to those atoms.", "Electrons between the atoms, as in an electride, count as an atom's unless the density has a maximum there.", "The values leave out spin–orbit coupling.", "The remaining notes are on the crystal's structure and ground state.", "Without a U, r²SCAN can turn an insulating oxide or halide with moments into a metal.", "r²SCAN can give a metal moments that are too large, or that the real one lacks, and can choose the wrong order."], "caution": "The crystal's structure or ground state is in some doubt; see the notes after the results.", "structure": {"origin_choice": 2, "cell": {"a": 10.821}, "sites": [["Y", "16c", 0, 0, 0], ["Bi", "16d", 0.5, 0.5, 0.5], ["O", "8a", 0.125, 0.125, 0.125], ["O", "48f", 0.3984, 0.125, 0.125]], "relaxed_in": "r²SCAN", "starting_structure": "a calculated one from the Materials Project"}, "values": {"mean_charges_e": {"Y": 2.29, "Bi": 2.2, "O": -1.28}, "charges_of_unlike_sites_e": {"O1": -1.46, "O2": -1.25}, "mean_basin_volumes_Å3": {"Y": 13.0, "Bi": 15.8, "O": 14.4}}, "ground_state": {"method": "r²SCAN", "program": "our DFT code", "energy_above_hull_meV_per_atom": 146, "magnetic_order": "ferromagnetic", "kind_of_order_is_decided_in_this_method": false}, "notes_on_the_results": {"notes": ["The remaining notes are on the crystal's structure and ground state.", "Another structure of this formula, one from the Materials Project in space group P2_1, lies 31 meV per atom below the crystal.", "The magnetic order is undecided, since the lowest states are too close to rank with confidence.", "By the formula's charges, its Bi has a partly filled s shell, so in the real crystal those ions may split into two valences, and have no moments. In our tests the lowest forms of BaBiO₃, SrBiO₃ and BiO₂ had two Bi sites and no moments."]}, "run_times": {"this_property": ["Our DFT code, r²SCAN single point with Bader charges (22 atoms, 7×7×7 k-mesh, spin-polarised): 27 s on 16 vCPUs (AMD EPYC)."]}}